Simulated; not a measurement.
{"formula": "TlInBr3", "space_group": "P2_1/c", "property": "orbital make-up of the electronic states", "method": {"name": "r²SCAN+rVV10, with Löwdin's projections of the states", "program": "our DFT code", "known_error": "In our tests on 61 crystals, our DFT code and VASP agreed within 0.05 eV on a centre and 1 point on a share nine times in ten, but another choice of orbitals often changes a share by 10 to 60% of itself, and typically moves a centre by 0.1 eV, or by 0.3 for an early metal's d and 0.7 for a metal's p."}, "notes": ["Our DFT code projects the states on free atoms' orbitals, made orthogonal by Löwdin's method, and our own script averages over energy, so counts and shares are approximate.", "A shell's centre is the mean energy of the middle 80% of its filled states, over all its element's atoms, and its marks are the means around their 10% and 90% points. Its count includes its share of the bonds, so a formally empty shell has one too.", "Energies are from the valence-band top, and states are counted down to −17 eV. A shell may have gaps between its marks, so its centre is a mean and needn't be a level. Weight in a distant band can pull a mark far out, and the centre too.", "The shares of the highest filled and the lowest empty state are means over any states that are degenerate with them. Those within 0.3 eV can differ, since a flatter band nearby can outweigh that state.", "The rest of the states lies in shells that aren't named, such as most elements' outer s, or in no orbital, as between the atoms.", "These states are calculated without spin–orbit coupling, which would split Br 4p, In 5p and Tl 6p.", "The remaining notes are on the crystal's structure and ground state.", "Without spin–orbit coupling, the gap in r²SCAN+rVV10 of a halide of Tl or Pb is typically about 10% too narrow."], "caution": "The crystal's structure or ground state is in some doubt; see the notes after the results.", "structure": {"cell": {"a": 7.441, "b": 9.045, "c": 12.039, "beta": 120.63}, "sites": [["Tl", "4e", 0.2951, 0.1337, 0.2513], ["In", "4e", 0.3439, 0.5982, 0.432], ["Br", "4e", 0.07, 0.0059, 0.7108], ["Br", "4e", 0.1478, 0.6891, 0.5422], ["Br", "4e", 0.5335, 0.6668, 0.9171]], "relaxed_in": "r²SCAN+rVV10", "starting_structure": "a calculated one from the Alexandria database"}, "values": {"filled_shells": {"Tl 6s": {"electrons_per_atom": 2.0, "centre_eV": -3.74, "lower_mark_eV": -4.8, "upper_mark_eV": -0.9}, "Tl 6p": {"electrons_per_atom": 0.8, "centre_eV": null, "lower_mark_eV": null, "upper_mark_eV": -1.3}, "In 5s": {"electrons_per_atom": 1.1, "centre_eV": -4.99, "lower_mark_eV": -10.3, "upper_mark_eV": -1.1}, "In 5p": {"electrons_per_atom": 1.6, "centre_eV": null, "lower_mark_eV": null, "upper_mark_eV": -0.5}, "Br 4p": {"electrons_per_atom": 5.3, "centre_eV": -1.88, "lower_mark_eV": -3.8, "upper_mark_eV": -0.8}}, "shares_within_0.3_eV_of_the_valence_band_top_percent": {"Br 4p": 63, "In 5p": 18, "In 5s": 12, "Tl 6s": 3, "Tl 6p": 2, "the rest": 2}, "shares_within_0.3_eV_of_the_conduction_band_bottom_percent": {"In 5s": 43, "Br 4p": 33, "Tl 6p": 11, "In 5p": 5, "the rest": 7}, "shares_of_the_highest_filled_state_percent": {"Br 4p": 64, "In 5p": 19, "In 5s": 10, "Tl 6s": 4, "Tl 6p": 2, "the rest": 2}, "shares_of_the_lowest_empty_state_percent": {"In 5s": 38, "Br 4p": 30, "Tl 6p": 20, "In 5p": 4, "the rest": 8}}, "ground_state": {"method": "r²SCAN+rVV10", "program": "our DFT code", "energy_above_hull_meV_per_atom": 46, "magnetic_order": "none"}, "notes_on_the_results": {"notes": ["Part of Tl 6p lies far down, among the s bands, which pull its lower mark down to −14.4 eV, and can pull its centre too, which comes out at −3.91 eV, so neither is given as a value.", "Part of In 5p lies far down, among the s bands, which pull its lower mark down to −14.3 eV, and can pull its centre too, which comes out at −4.47 eV, so neither is given as a value.", "The remaining notes are on the crystal's structure and ground state.", "The crystal's relaxation moved far from the starting structure.", "Started from a learned potential's guess instead, DFT relaxes the crystal into another form, with space group P2_1/c and 33.38 Å³ per atom, which is 25 meV per atom lower.", "The crystal lies 46 meV per atom above another structure of this formula, one built by analogy with a form of KInBr₃, in space group P-3."]}, "run_times": {"this_property": ["Our DFT code, r²SCAN+rVV10 single point with density of states (20 atoms, 36 k-points, 288-point k-mesh for the density of states): 45 s on 16 vCPUs (AMD EPYC)."]}}